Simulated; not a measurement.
{"formula": "Hf3Zr2In2", "space_group": "C2/m", "property": "electric field gradients and quadrupole couplings", "method": {"name": "r²SCAN", "program": "dft", "known_error": "In our tests on 74 crystals, 83 quadrupole couplings of various elements lay typically 10% from the measured ones, and within 25% four times in five, though small ones can be far off."}, "notes": ["The gradients are for atoms at rest. Vzz is the tensor's principal value of largest size. A coupling is the size of eQVzz/h, for the isotope's tabulated quadrupole moment Q (Stone, IAEA, INDC(NDS)-0833, 2021). A site's number counts its element's sites in the structure's order.", "Spin–orbit coupling is left out, which can move the gradients at and beside Hf and In. In our tests it moved some heavy elements' by next to nothing, and Bi's in Bi₂Se₃ by over half."], "caution": "Some of these results are doubtful; see the notes after them.", "values": {"sites": {"Hf1": {"Vzz_1e21_V_per_m2": -31.6, "asymmetry": 0.02, "isotope": "177Hf", "quadrupole_coupling_size_MHz": 2573, "highest_NQR_line_MHz": 551}, "Hf2": {"Vzz_1e21_V_per_m2": -4.1, "asymmetry": 0.75, "isotope": "177Hf", "quadrupole_coupling_size_MHz": 334, "highest_NQR_line_MHz": 67.2}, "Zr": {"Vzz_1e21_V_per_m2": -4.45, "asymmetry": 0.25, "isotope": "91Zr", "quadrupole_coupling_size_MHz": 18.9, "highest_NQR_line_MHz": 5.61}, "In": {"Vzz_1e21_V_per_m2": 6.14, "asymmetry": 0.76, "Vzz_axis": "along its bonds to Hf and In", "isotope": "115In", "quadrupole_coupling_size_MHz": 115, "highest_NQR_line_MHz": 18.2}}}, "structure": {"cell": {"a": 10.418, "b": 4.163, "c": 7.182, "beta": 95.55}, "sites": [["Hf", "2a", 0, 0, 0], ["Hf", "4i", 0.2813, 0, 0.8593], ["Zr", "4i", 0.1432, 0, 0.4265], ["In", "4i", 0.4269, 0, 0.2789]], "relaxed_in": "r²SCAN", "starting_structure": "a calculated one from the Alexandria database"}, "ground_state": {"method": "r²SCAN", "program": "dft", "energy_above_hull_meV_per_atom": 37, "magnetic_order": "none"}, "notes_on_the_results": {"notes": ["By Löwdin's projections, In's p orbital along the axis of Vzz holds 0.82 electrons, and the two across it 0.89 each on average. These counts move charge from anions to cations, so they compare only between sites with like neighbours, and to about 0.03 electron. In our tests an imbalance of under 0.2 electron followed the gradient poorly.", "At Hf1, Hf2 and Zr, a coarser mesh of k-points may change the gradient by up to a quarter, or by 0.04 × 10²¹ V/m² where it is small."]}, "run_times": {"this_property": ["r²SCAN single point with electric field gradients, 2 runs (7 atoms): 22 s (1,296 k-points) and 46 s (2,916 k-points) on 16 vCPUs (AMD EPYC).", "r²SCAN single point (7 atoms, 576 k-points): 17 s on 16 vCPUs (AMD EPYC).", "Together these used 23 vCPU-minutes."]}}